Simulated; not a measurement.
{"formula": "RaLuSi4N7", "space_group": "P6_3mc", "property": "refractive index and optical absorption", "method": {"name": "r²SCAN by independent particles, moved to HSE06's gap, without excitons, local fields, phonons or spin–orbit coupling", "program": "dft", "known_error": "In our tests on 54 crystals with direct gaps over 1.2 eV, it missed the refractive index measured below the gap by 3% on average, while Abbe numbers were about a quarter too high, and absorption near the edge was often only half the measured."}, "notes": ["The remaining notes are on the crystal's structure and ground state.", "Nearly all the compounds of Ra from which the hull is built are copies of like elements' compounds, so a missing competing phase is likelier than usual.", "The gap in r²SCAN is typically 20 to 30% too narrow, by our tests."], "values": {"refractive_index_at_long_wavelengths": 2.16, "electronic_permittivity": 4.67, "refractive_index_at_589_nm": 2.2, "refractive_index_at_589_nm_by_polarisation": {"across c": 2.2, "along c": 2.21}, "birefringence_at_long_wavelengths": 0.007, "birefringence_at_589_nm": 0.008, "abbe_number": 38, "onset_of_direct_absorption_at_1_per_μm_eV": 4.89, "onset_above_band_gap_eV": 0.58, "onset_of_direct_absorption_at_10_per_μm_eV": 5.45, "direct_absorption_at_589_nm_per_μm": 0, "efficiency_of_an_ideal_solar_cell_0.5_μm_thick_by_direct_absorption_percent": 0.0}, "structure": {"cell": {"a": 6.047, "c": 9.846}, "sites": [["Ra", "2b", "1/3", "2/3", 0], ["Lu", "2b", "1/3", "2/3", 0.3743], ["Si", "2a", 0, 0, 0.4522], ["Si", "6c", 0.1744, 0.8256, 0.6844], ["N", "2a", 0, 0, 0.2606], ["N", "6c", 0.1537, 0.8463, 0.5112], ["N", "6c", 0.4885, 0.5115, 0.7382]], "relaxed_in": "r²SCAN", "starting_structure": "a guess, made by putting other elements into another crystal's structure, with its cell estimated from like compounds, by learned potentials and a fit to DFT's volumes"}, "ground_state": {"method": "r²SCAN", "program": "dft", "energy_above_hull_meV_per_atom": 0, "magnetic_order": "none"}, "notes_on_the_results": {"notes": ["Every transition is moved up by 0.78 eV, which makes the least direct gap 4.49 eV, as in HSE06. The band gap in HSE06 is 4.31 eV, and without phonons nothing is absorbed between the two.", "The transition across r²SCAN's least direct gap, at Γ, is forbidden or nearly so: its Kane energy 2|p|²/m is under 0.01 eV. The first transition at that point whose mean Kane energy is 1 eV or more lies 0.54 eV higher.", "Direct absorption that is under 1 per μm, but can still matter in a thick piece, begins at the least direct gap of 4.49 eV.", "Some polarisation reaches 1 per μm at 4.87 eV, and at 5.04 eV all of them do, a spread of 0.18 eV. By axis, it is first reached at 5.04 eV across c and 4.87 eV along c.", "Up to 11 eV, the mean ε₂, smoothed by 0.1 eV, has a peak of 6.3 at 9.3 eV.", "The onsets share the error of HSE06's gap. In our tests on crystals other than halides to which it gave 4 to 6 eV, HSE06 missed 14 measured band gaps by 0.4 eV on average, nearly always too narrow, and 28 edges of absorption by as much, either way."]}, "run_times": {"this_property": ["HSE06 single point with band energies (26 atoms, 18 k-points, bands at 2 k-points): 26 s on 32 vCPUs (Intel Xeon).", "r²SCAN single point with independent-particle optics, 2 runs (26 atoms, 75 k-points): 65 s (1 k-point for the optics, 63 empty bands) and 16 min (91 empty bands, k·p interpolation between the k-points) on 4 vCPUs (Intel Xeon).", "Together these used 84 vCPU-minutes."]}}